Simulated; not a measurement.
{"formula": "La8ZnBi5", "space_group": "I-4", "property": "plasma frequency and Fermi velocity", "method": {"name": "r²SCAN+rVV10", "program": "The DFT code and BoltzTraP2 26.3.1", "known_error": "In our tests on 28 metals, its plasma frequencies missed the measured ones by 13% in the median and were mostly too high, most of all in the magnets Fe and FeSn, at 1.7 and 2.6 times the measured."}, "notes": ["BoltzTraP2 interpolated the bands from 537 irreducible k-points. The sums over the Fermi surface are at 300 K, without spin–orbit coupling. The plasma frequency is Drude's, unscreened. All electrons are taken to have one mean free path λ, which isn't calculated. Correlations that make electrons heavier are left out.", "These are the figures of the magnetic order that is given, and can change much with that order."], "caution": "The crystal's structure or ground state is in some doubt; see the notes after the results.", "values": {"plasma_frequency_eV": 1.46, "rms_fermi_velocity_1e5_m_per_s": 1.64, "resistivity_times_mean_free_path_1e-16_ohm_m2": 40.6, "lowest_plasma_frequency_eV": 1.16, "highest_plasma_frequency_eV": 1.59, "resistivity_times_mean_free_path_along_best_axis_1e-16_ohm_m2": 35.0, "resistivity_times_mean_free_path_along_worst_axis_1e-16_ohm_m2": 59.6, "spin_polarisation_of_current_percent": 23}, "structure": {"cell": {"a": 9.707, "c": 9.904}, "sites": [["La", "8g", 0.0719, 0.3074, 0.9484], ["La", "8g", 0.0728, 0.1782, 0.299], ["Zn", "2a", 0, 0, 0], ["Bi", "2c", 0, 0.5, 0.25], ["Bi", "8g", 0.1189, 0.2515, 0.6225]], "relaxed_in": "r²SCAN+rVV10", "starting_structure": "a calculated one from the Alexandria database"}, "ground_state": {"method": "r²SCAN+rVV10", "program": "dft", "energy_above_hull_meV_per_atom": 47, "magnetic_order": "ferromagnetic", "kind_of_order_is_decided_in_this_method": false}, "notes_on_the_results": {"notes": ["The plasma frequency is 1.59 eV in the ab plane and 1.16 along c, with a root mean square of 1.46.", "The resistivity times λ is 35.0 × 10⁻¹⁶ Ω m² in the ab plane and 59.6 along c, with a harmonic mean of 40.6.", "The mean plasma frequency is 1.15 eV for the majority spin and 0.91 eV for the minority spin, which add in squares. In these sums the two spins have 0.61 and 0.41 states per eV and atom, with root-mean-square velocities of 1.66 and 1.60 × 10⁵ m/s. With one relaxation time, the current's spin polarisation is 23%, in favour of the majority spin.", "The remaining notes are on the crystal's structure and ground state.", "The magnetic order is undecided, since the lowest states are too close to rank with confidence. DFT often gives a metal weak moments that the real one lacks, so this one's may not be real."]}, "run_times": {"this_property": ["r²SCAN+rVV10 single point with band energies, 7 runs (14 atoms, 192 k-points, spin-polarised): from 1.7 min (bands at 75 k-points) to 5.8 min (bands at 537 k-points) on 16 vCPUs, summing to 25 min.", "BoltzTraP2, band interpolation and Boltzmann transport, 4 runs (14 atoms, 16 bands): from 3 s (75 irreducible k-points) to 5 s (537 irreducible k-points) on 4 vCPUs (Intel Xeon), summing to 15 s.", "Together these used 6.7 vCPU-hours."]}}